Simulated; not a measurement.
{"series": "Capture at the (+3/+2) level of Sr_Hf in monoclinic HfO₂, alone and with a neighbouring defect", "what_changes": "the neighbour", "about": "These values are gathered from the members' own records, and the series may have further members that aren't given here. A pair of members is compared in the methods that have both. The methods disagree on it if two put it in opposite orders, each by more than any stated margin, and it's otherwise too close to tell if one is within that margin. Signs are counted likewise. A percentage is null where the mean size is within the margin. Agreement between methods doesn't show that they're right.", "quantities": [{"quantity": "the level above the valence band, in eV", "methods_and_checks": ["DFT, in supercells of 120 to 224 sites, with the screened hybrid HSE06, r²SCAN with 1/ε∞ of exact exchange (DD-r²SCAN), the middle-range hybrid HISS and plain r²SCAN. Each has its own band edges and its own curves, along the line between the two charges' minima. A small v is a vacancy. HSE06's levels passed their lab check, missing 55 measured ones, mostly in Si, Ge and GaN, by 0.13 eV on average (10% of the gap), while HISS's and r²SCAN's failed it. HSE06's differences within a host missed by 0.14 eV, nearly their own mean size, its only three in oxides were about 0.4 eV too shallow, and no gate oxide or silicon nitride was checked."], "members": [{"member": "N_O–Sr_Hf", "note": "It lies on site 2 of O's 2 kinds (3 Hf at a mean 2.08 Å in the crystal). Its own record has further notes. In N_O–Sr_Hf(+3), N has left its site. In N_O–Sr_Hf(+2), N has left its site.", "HSE06": 1.11, "DD-r²SCAN": 1.38, "HISS": 1.47, "r²SCAN": 0.41}, {"member": "S_O–Sr_Hf", "note": "It lies on site 2 of O's 2 kinds (3 Hf at a mean 2.08 Å in the crystal). +3 is never the stable charge. Its own record has further notes. In S_O–Sr_Hf(+3), S has left its site. In S_O–Sr_Hf(+2), S has left its site.", "HSE06": 1.03, "DD-r²SCAN": 1.47, "HISS": 1.47, "r²SCAN": 0.4}], "agreement": {"margin": 0.03, "all methods": {"on_each_member's_sign": {"agree": 2, "disagree": 0}, "on_each_pair's_order": {"agree": 0, "disagree": 1}}, "DD-r²SCAN against HSE06": {"on_each_member's_sign": {"agree": 2, "disagree": 0}, "on_each_pair's_order": {"agree": 0, "disagree": 1}, "mean_difference": 0.355, "mean_absolute_difference_as_percent_of_the_mean_size": 33.2, "mean_absolute_difference_in_changes_between_members_as_percent_of_their_mean_size": 212.5}, "HISS against HSE06": {"on_each_member's_sign": {"agree": 2, "disagree": 0}, "on_each_pair's_order": {"agree": 0, "disagree": 0, "too_close_to_tell": 1}, "mean_difference": 0.4, "mean_absolute_difference_as_percent_of_the_mean_size": 37.4, "mean_absolute_difference_in_changes_between_members_as_percent_of_their_mean_size": 100.0}, "r²SCAN against HSE06": {"on_each_member's_sign": {"agree": 2, "disagree": 0}, "on_each_pair's_order": {"agree": 0, "disagree": 0, "too_close_to_tell": 1}, "mean_difference": -0.665, "mean_absolute_difference_as_percent_of_the_mean_size": 62.1, "mean_absolute_difference_in_changes_between_members_as_percent_of_their_mean_size": 87.5}}}, {"quantity": "the mean of the two charges' relaxation energies, in eV", "methods_and_checks": ["DFT, in supercells of 120 to 224 sites, with the screened hybrid HSE06, r²SCAN with 1/ε∞ of exact exchange (DD-r²SCAN), the middle-range hybrid HISS and plain r²SCAN. Each has its own band edges and its own curves, along the line between the two charges' minima. A small v is a vacancy. These missed their lab check: 20 in HSE06, mostly in GaN, were too large by 0.17 eV on average (53% of their mean), as an offset and not a factor, though changes within a host were good to 28%."], "members": [{"member": "N_O–Sr_Hf", "note": "It lies on site 2 of O's 2 kinds (3 Hf at a mean 2.08 Å in the crystal). Its own record has further notes. In N_O–Sr_Hf(+3), N has left its site. In N_O–Sr_Hf(+2), N has left its site.", "HSE06": 1.41, "DD-r²SCAN": 1.46, "HISS": 1.55, "r²SCAN": 1.18}, {"member": "S_O–Sr_Hf", "note": "It lies on site 2 of O's 2 kinds (3 Hf at a mean 2.08 Å in the crystal). +3 is never the stable charge. Its own record has further notes. In S_O–Sr_Hf(+3), S has left its site. In S_O–Sr_Hf(+2), S has left its site. r²SCAN's rests on an extended curve.", "HSE06": 1.25, "DD-r²SCAN": 1.33, "HISS": 1.41, "r²SCAN": 1.09}], "agreement": {"margin": 0.03, "all methods": {"on_each_member's_sign": {"agree": 2, "disagree": 0}, "on_each_pair's_order": {"agree": 1, "disagree": 0}}, "DD-r²SCAN against HSE06": {"on_each_member's_sign": {"agree": 2, "disagree": 0}, "on_each_pair's_order": {"agree": 1, "disagree": 0}, "mean_difference": 0.065, "mean_absolute_difference_as_percent_of_the_mean_size": 4.9, "mean_absolute_difference_in_changes_between_members_as_percent_of_their_mean_size": 18.8}, "HISS against HSE06": {"on_each_member's_sign": {"agree": 2, "disagree": 0}, "on_each_pair's_order": {"agree": 1, "disagree": 0}, "mean_difference": 0.15, "mean_absolute_difference_as_percent_of_the_mean_size": 11.3, "mean_absolute_difference_in_changes_between_members_as_percent_of_their_mean_size": 12.5}, "r²SCAN against HSE06": {"on_each_member's_sign": {"agree": 2, "disagree": 0}, "on_each_pair's_order": {"agree": 1, "disagree": 0}, "mean_difference": -0.195, "mean_absolute_difference_as_percent_of_the_mean_size": 14.7, "mean_absolute_difference_in_changes_between_members_as_percent_of_their_mean_size": 43.8}}}, {"quantity": "the classical barrier to capturing an electron, in eV, where the level is in the gap and the curves give one under 2.5", "methods_and_checks": ["DFT, in supercells of 120 to 224 sites, with the screened hybrid HSE06, r²SCAN with 1/ε∞ of exact exchange (DD-r²SCAN), the middle-range hybrid HISS and plain r²SCAN. Each has its own band edges and its own curves, along the line between the two charges' minima. A small v is a vacancy. These missed their lab check: half of 16 in HSE06 were 0.12 to 2.3 eV where the measured activation energy is under 0.09, so a high one doesn't show that the real capture is slow."], "members": [{"member": "N_O–Sr_Hf", "note": "It lies on site 2 of O's 2 kinds (3 Hf at a mean 2.08 Å in the crystal). Its own record has further notes. In N_O–Sr_Hf(+3), N has left its site. In N_O–Sr_Hf(+2), N has left its site. HISS's rests on an extended curve."}, {"member": "S_O–Sr_Hf", "note": "It lies on site 2 of O's 2 kinds (3 Hf at a mean 2.08 Å in the crystal). +3 is never the stable charge. Its own record has further notes. In S_O–Sr_Hf(+3), S has left its site. In S_O–Sr_Hf(+2), S has left its site. DD-r²SCAN's rests on an extended curve."}]}, {"quantity": "the classical barrier to capturing a hole, in eV, where the level is in the gap and the curves give one under 2.5", "methods_and_checks": ["DFT, in supercells of 120 to 224 sites, with the screened hybrid HSE06, r²SCAN with 1/ε∞ of exact exchange (DD-r²SCAN), the middle-range hybrid HISS and plain r²SCAN. Each has its own band edges and its own curves, along the line between the two charges' minima. A small v is a vacancy. These missed their lab check: half of 16 in HSE06 were 0.12 to 2.3 eV where the measured activation energy is under 0.09, so a high one doesn't show that the real capture is slow."], "members": [{"member": "N_O–Sr_Hf", "note": "It lies on site 2 of O's 2 kinds (3 Hf at a mean 2.08 Å in the crystal). Its own record has further notes. In N_O–Sr_Hf(+3), N has left its site. In N_O–Sr_Hf(+2), N has left its site.", "HSE06": 0.01, "DD-r²SCAN": 0.0, "HISS": 0.0}, {"member": "S_O–Sr_Hf", "note": "It lies on site 2 of O's 2 kinds (3 Hf at a mean 2.08 Å in the crystal). +3 is never the stable charge. Its own record has further notes. In S_O–Sr_Hf(+3), S has left its site. In S_O–Sr_Hf(+2), S has left its site.", "HSE06": 0.0, "DD-r²SCAN": 0.03, "HISS": 0.01}]}]}